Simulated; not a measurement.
{"formula": "Mg6InBi5", "space_group": "P-1", "property": "relaxed structure and formation energy", "method": {"name": "r²SCAN+rVV10", "program": "dft"}, "notes": ["A learned potential took the relaxation's first steps, and DFT finished it. No distortion of lower symmetry was looked for, except any that an order of spins or orbitals brings, so the crystal may be unstable against one.", "The values with spin–orbit coupling rest on a further run, with no atom moved. All the others leave it out.", "The hull is built from a list of measured and predicted phases of these elements, in the same method. Most of those were relaxed by a learned potential and then loosely by DFT, which in a few left the potential's cell as it was.", "Without spin–orbit coupling, which lowers free atoms of Tl, Pb, Bi and Po, the cohesive energy is too high.", "The states at the Fermi level are averaged over about 0.1 eV.", "A label such as Mg1 counts that element's sites, in the structure's order.", "The formation energy is relative to hcp Mg, fcc In and rhombohedral Bi.", "Our list of phases has no other structure of this formula, so none was compared."], "values": {"formation_energy_eV_per_atom": -0.144, "energy_above_hull_meV_per_atom": 122, "cohesive_energy_eV_per_atom": 2.33, "band_gap_eV": 0.0, "states_at_fermi_level_per_eV_per_atom": 0.31, "unenhanced_sommerfeld_coefficient_mJ_per_K2_per_mol_of_atoms": 0.72, "density_g_per_cm3": 6.67, "volume_Å3_per_atom": 27.07, "magnetic_order": "none", "formation_energy_with_spin_orbit_eV_per_atom": -0.137, "band_gap_with_spin_orbit_eV": 0.0, "states_at_fermi_level_with_spin_orbit_per_eV_per_atom": 0.32, "dimensions_of_bonding": 3, "is_polar": false, "nearest_neighbours_Å": {"Mg–Bi": 2.95, "Mg–In": 3.0}, "neighbours": {"Mg1": "1 In at 3.00 Å, 5 Bi at 3.01 to 3.17 Å and 2 Mg at 3.44 and 3.59 Å", "Mg2": "5 Bi at 2.99 to 3.25 Å, 1 In at 3.00 Å and 4 Mg at 3.44 to 3.75 Å", "Mg3": "5 Bi at 2.95 to 3.10 Å and 6 Mg at 3.34 to 3.83 Å", "In": "4 Mg at 3.00 Å and 4 Bi (2 at 3.56 and 2 at 3.69 Å)", "Bi1": "6 Mg (2 at 2.99, 2 at 3.10 and 2 at 3.17 Å) and 2 Bi at 3.30 Å", "Bi2 and Bi3": "6 Mg at 2.95 to 3.25 Å, 1 Bi at 3.30 to 3.48 Å and 1 In at 3.56 to 3.69 Å"}, "lowest_mixture_of_other_formulas": [{"formula": "Mg3Bi2", "space_group": "P-3m1", "share_of_atoms": 0.833, "formation_energy_eV_per_atom": -0.31, "structure_is_from": "the Materials Project"}, {"formula": "InBi", "space_group": "F-43m", "share_of_atoms": 0.167, "formation_energy_eV_per_atom": -0.04, "structure_is_from": "the Materials Project"}], "energy_above_that_mixture_meV_per_atom": 122}, "structure": {"cell": {"a": 6.677, "b": 6.772, "c": 7.819, "alpha": 87.36, "beta": 70.96, "gamma": 76.57}, "sites": [["Mg", "2i", 0.0794, 0.3227, 0.7271], ["Mg", "2i", 0.3112, 0.9507, 0.2114], ["Mg", "2i", 0.4758, 0.4145, 0.3126], ["In", "1a", 0, 0, 0], ["Bi", "1f", 0.5, 0, 0.5], ["Bi", "2i", 0.1326, 0.7275, 0.5647], ["Bi", "2i", 0.3083, 0.358, 0.0167]], "relaxed_in": "r²SCAN+rVV10", "before_relaxation": {"source": "a calculated one from the Alexandria database", "space_group": "P-1", "cell": {"a": 6.76, "b": 6.866, "c": 7.924, "alpha": 86.79, "beta": 70.45, "gamma": 76.67}, "sites": [["Mg", "2i", 0.0854, 0.3182, 0.7201], ["Mg", "2i", 0.3201, 0.944, 0.2045], ["Mg", "2i", 0.4746, 0.4197, 0.3149], ["In", "1a", 0, 0, 0], ["Bi", "1f", 0.5, 0, 0.5], ["Bi", "2i", 0.1271, 0.733, 0.5687], ["Bi", "2i", 0.298, 0.3635, 0.0231]]}}, "notes_on_the_results": {"notes": ["The InBi in the mixture lies 13 meV per atom below a measured form, which is in space group P4/nmm (COD 9008957).", "No lower state came from starting with parallel or opposed spins."], "on_the_method": {"known_error": "On compounds with a large volume per atom in our tests, it missed measured formation enthalpies by 0.06 eV per atom and volumes by 1.7% on average. Its competing phases and elements may have used any of our builds. Put on one zero, their energies agreed within 0.13 meV per atom in nine of ten, but about one magnetic run in fifty ended in another state."}}, "run_times": {"relaxation_and_ground_state": ["The learned potential PET-MAD, first guess at the structure, which DFT may not use (12 atoms): 20 s on 4 vCPUs (AMD EPYC).", "r²SCAN+rVV10 single point, 12 runs: from 9 s (12 atoms, 120 k-points, spin-polarised, light settings) to 43 s (24 atoms, 60 k-points, spin-polarised, light settings) on 16 vCPUs, summing to 5.0 min.", "r²SCAN+rVV10 relaxation (12 atoms, 140 k-points, 6 steps): 21 s on 16 vCPUs (AMD EPYC).", "r²SCAN+rVV10 single point with band energies (12 atoms, 144 k-points, bands at 384 k-points): 40 s on 16 vCPUs (Intel Xeon).", "r²SCAN+rVV10 single point with density of states (12 atoms, 75 k-points, 600-point k-mesh for the density of states): 10 s on 16 vCPUs (AMD EPYC).", "r²SCAN+rVV10+SOC single point with density of states (12 atoms, 75 k-points, 600-point k-mesh for the density of states): 2.2 min on 16 vCPUs (Intel Xeon).", "Together these used 2.3 vCPU-hours."]}}